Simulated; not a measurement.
{"formula": "Ru2NbAl", "space_group": "P4/mmm", "property": "electric field gradients and quadrupole couplings", "method": {"name": "r²SCAN", "program": "dft", "known_error": "In our tests on 74 crystals, 83 quadrupole couplings of various elements lay typically 10% from the measured ones, and within 25% four times in five, though small ones can be far off."}, "notes": ["The gradients are for atoms at rest. Vzz is the tensor's principal value of largest size. A coupling is the size of eQVzz/h, for the isotope's tabulated quadrupole moment Q (Stone, IAEA, INDC(NDS)-0833, 2021)."], "caution": "Some of these results are doubtful; see the notes after them.", "values": {"sites": {"Ru": {"Vzz_1e21_V_per_m2": -4.19, "asymmetry": 0.34, "isotope": "101Ru", "quadrupole_coupling_size_MHz": 46.6, "highest_NQR_line_MHz": 13.7}, "Nb": {"Vzz_1e21_V_per_m2": -0.92, "asymmetry": 0.0, "isotope": "93Nb", "quadrupole_coupling_size_MHz": 7.1, "highest_NQR_line_MHz": 1.18}, "Al": {"Vzz_1e21_V_per_m2": 0.99, "asymmetry": 0.0, "Vzz_axis": "along c", "isotope": "27Al", "quadrupole_coupling_size_MHz": 3.51, "highest_NQR_line_MHz": 1.05}}}, "structure": {"cell": {"a": 4.307, "c": 3.134}, "sites": [["Ru", "2e", 0, 0.5, 0.5], ["Nb", "1a", 0, 0, 0], ["Al", "1c", 0.5, 0.5, 0]], "relaxed_in": "r²SCAN", "starting_structure": "a calculated one from the Open Quantum Materials Database"}, "ground_state": {"method": "r²SCAN", "program": "dft", "energy_above_hull_meV_per_atom": 77, "magnetic_order": "none"}, "notes_on_the_results": {"notes": ["By Löwdin's projections, Al's p orbital along the axis of Vzz holds 0.70 electrons, and the two across it 0.82 each on average. These counts move charge from anions to cations, so they compare only between sites with like neighbours, and to about 0.03 electron. In our tests an imbalance of under 0.2 electron followed the gradient poorly.", "At Ru and Nb, a coarser mesh of k-points may change the gradient by up to a quarter, or by 0.04 × 10²¹ V/m² where it is small.", "The remaining notes are on the crystal's structure and ground state.", "The crystal lies 77 meV per atom above another structure of this formula, a measured one (COD 1523383) in space group Fm-3m."]}, "run_times": {"this_property": ["r²SCAN single point with electric field gradients (4 atoms, 16,900 k-points): 7 s on 16 vCPUs (AMD EPYC).", "r²SCAN single point with electric field gradients (4 atoms, 6,656 k-points): 18 s on 4 vCPUs (Intel Xeon).", "r²SCAN single point (4 atoms, 3,630 k-points): 20 s on 4 vCPUs (Intel Xeon).", "Together these used 4.4 vCPU-minutes."]}}